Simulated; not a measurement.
{"formula": "Ni2Rh4GaAl", "space_group": "P4/mmm", "property": "relaxed structure and formation energy", "method": {"name": "r²SCAN", "program": "dft", "known_error": "On magnetic metals in our tests, it missed measured formation enthalpies by 0.08 eV per atom and volumes by 2% on average. Its competing phases and elements may have used any of our builds. Put on one zero, their energies agreed within 0.13 meV per atom in nine of ten, but about one magnetic run in fifty ended in another state."}, "notes": ["A learned potential took the relaxation's first steps, and DFT finished it. No distortion of lower symmetry was looked for, except any that an order of spins or orbitals brings, so the crystal may be unstable against one.", "The hull is built from a list of measured and predicted phases of these elements, in the same method. Most of those were relaxed by a learned potential and then loosely by DFT, which in a few left the potential's cell as it was.", "In our tests the cohesive energies of 22 transition metals missed by 0.4 eV per atom on average, and a compound carries its elements' errors in proportion.", "The states at the Fermi level are averaged over about 0.1 eV.", "A label such as Ni1 counts that element's sites, in the structure's order.", "Our list of phases has no other structure of this formula, so none was compared.", "r²SCAN can give a metal moments that are too large, or that the real one lacks, and can choose the wrong order."], "structure": {"cell": {"a": 4.18, "c": 5.917}, "sites": [["Ni", "1a", 0, 0, 0], ["Ni", "1d", 0.5, 0.5, 0.5], ["Rh", "4i", 0, 0.5, 0.2489], ["Ga", "1b", 0, 0, 0.5], ["Al", "1c", 0.5, 0.5, 0]], "relaxed_in": "r²SCAN", "before_relaxation": {"source": "a calculated one from the Open Quantum Materials Database", "space_group": "P4/mmm", "cell": {"a": 4.223, "c": 5.973}, "sites": [["Ni", "1a", 0, 0, 0], ["Ni", "1d", 0.5, 0.5, 0.5], ["Rh", "4i", 0, 0.5, 0.2488], ["Ga", "1b", 0, 0, 0.5], ["Al", "1c", 0.5, 0.5, 0]]}}, "values": {"formation_energy_eV_per_atom": -0.491, "energy_above_hull_meV_per_atom": 10, "cohesive_energy_eV_per_atom": 5.18, "band_gap_eV": 0.0, "states_at_fermi_level_per_eV_per_atom": 0.84, "unenhanced_sommerfeld_coefficient_mJ_per_K2_per_mol_of_atoms": 1.99, "density_g_per_cm3": 10.05, "volume_Å3_per_atom": 12.92, "magnetic_order": "ferromagnetic", "kind_of_order_is_decided_in_this_method": true, "net_moment_μB_per_formula_unit": 4.11, "dimensions_of_bonding": 3, "is_polar": false, "nearest_neighbours_Å": {"Ni–Rh": 2.56, "Rh–Al": 2.56, "Rh–Ga": 2.56}, "neighbours": {"Ni1": "8 Rh at 2.56 Å, 4 Al at 2.96 Å and 2 Ga at 2.96 Å", "Ni2": "8 Rh at 2.56 Å, 4 Ga at 2.96 Å and 2 Al at 2.96 Å", "Rh": "4 Ni at 2.56 Å, 2 Al at 2.56 Å, 2 Ga at 2.56 Å and 6 Rh (1 at 2.95, 4 at 2.96 and 1 at 2.97 Å)", "Ga": "8 Rh at 2.56 Å and 6 Ni at 2.96 Å", "Al": "8 Rh at 2.56 Å and 6 Ni at 2.96 Å"}, "lowest_mixture_of_other_formulas": [{"formula": "Rh2NiGa", "space_group": "Fm-3m", "share_of_atoms": 0.5, "formation_energy_eV_per_atom": -0.409, "structure_is_from": "the Materials Project"}, {"formula": "NiRh6Al5", "space_group": "Cmmm", "share_of_atoms": 0.3, "formation_energy_eV_per_atom": -0.989, "structure_is_by_analogy": true}, {"formula": "Ni4Rh", "space_group": "I4/m", "share_of_atoms": 0.125, "formation_energy_eV_per_atom": -0.002, "structure_is_from": "Alexandria"}, {"formula": "Rh", "share_of_atoms": 0.075}], "energy_above_that_mixture_meV_per_atom": 10}, "notes_on_the_results": {"notes": ["The formation energy is relative to ferromagnetic fcc Ni, fcc Rh, α-Ga and fcc Al."]}, "run_times": {"relaxation_and_ground_state": ["The learned potential PET-OMat, first guess at the structure, which DFT may not use (8 atoms): 8 s on 4 vCPUs (Intel Xeon).", "r²SCAN single point, 14 runs (8 atoms): from 8 s (96 k-points, spin-polarised) to 31 s (864 k-points, spin-polarised) on 4 vCPUs (AMD EPYC), summing to 4.2 min.", "r²SCAN single point, 8 runs (16 atoms, spin-polarised): from 14 s (250 k-points, light settings) to 32 s (245 k-points, light settings) on 16 vCPUs (AMD EPYC), summing to 2.6 min.", "r²SCAN relaxation, 2 runs (8 atoms, 392 k-points, spin-polarised): 8 s (2 steps) and 11 s (5 steps) on 16 vCPUs (AMD EPYC).", "r²SCAN single point with band energies (8 atoms, 864 k-points, bands at 207 k-points, spin-polarised): 16 s on 16 vCPUs (AMD EPYC).", "Together these used 69 vCPU-minutes."]}}